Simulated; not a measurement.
{"formula": "Ca4Pd5P5", "space_group": "Cmcm", "property": "electron–phonon coupling and superconductivity", "method": {"name": "Harmonic phonons and their coupling to the electrons by linear response in PBEsol, without spin–orbit coupling, and then the isotropic Eliashberg equations, with an assumed μ* of 0.13, the conventional value (arXiv:cond-mat/9604124), which we take at the phonons' root mean square energy", "program": "dft", "known_error": "In our tests on 33 superconductors, which were without spin–orbit coupling, it missed the measured transition temperatures by a factor of about two on average, and 19 values of λ that are inferred from experiment by a factor of 1.4."}, "notes": ["The mesh of phonons stands for a supercell 12 Å wide. The electrons' smearing of 0.4 eV, with which the phonons were calculated, can hide a weak charge-density wave. For the sums over the Fermi surface, the phonons and their coupling were interpolated onto a much denser mesh.", "With an eighth of the points on the mesh for the Fermi surface, λ comes out within 1%, and the transition within 0.1 K. The full mesh's density of states is within 3% of the converged one. The phonons' own mesh wasn't refined. At q = (0, 1, 0), q = (0, 1, 0.5), q = (0.5, 0.5, 0) and q = (0.5, 0.5, 0.5) in the reciprocal axes of the cell that is given, where a distortion would double the primitive cell, the phonons are merely interpolated, so an instability there could be missed.", "A transition temperature of zero means that none was found down to 0.1 K.", "Our own script gets the gap at 0 K, which is Δ and not 2Δ, from the isotropic transition by Mitrović's fit, the coherence length from that gap, and the penetration depth from λ and the plasma energy, as means over directions for a crystal without defects.", "It's in PBEsol since the DFT code's linear response in r²SCAN, as we've set it up, could have outlasted the time that we give a run."], "caution": "Some of these results are doubtful; see the notes after them.", "values": {"electron_phonon_coupling_lambda": 0.39, "lambda_by_the_element_that_moves": {"Ca": 0.09, "Pd": 0.17, "P": 0.13}, "three_lowest_branches_share_of_lambda_percent": 7, "most_strongly_coupled_share_of_the_zone_that_gives_half_of_lambda_percent": 47, "superconducting_temperature_K": 0.24, "superconducting_temperature_at_other_mu_star_K": {"0.10": 0.6, "0.16": 0}, "superconducting_temperature_anisotropic_K": 0.23, "superconducting_temperature_by_mcmillans_formula_K": 0.27, "superconducting_temperature_by_allen_and_dynes_formula_K": 0.28, "superconducting_gap_meV": 0.036, "london_penetration_depth_nm": 75, "coherence_length_nm": 1900, "sommerfeld_coefficient_with_phonon_enhancement_mJ_per_K2_per_mol_of_formula_units": 15, "states_of_both_spins_at_fermi_level_per_eV_per_atom": 0.33, "plasma_energy_eV": 3.1, "root_mean_square_fermi_speed_1e6_m_per_s": 0.44, "coupling_weighted_logarithmic_mean_phonon_energy_meV": 17, "coupling_weighted_root_mean_square_phonon_energy_meV": 22, "lambda_times_mean_square_phonon_energy_meV2": 180, "phonon_energy_below_which_half_of_lambda_lies_meV": 17, "highest_phonon_energy_meV": 52}, "structure": {"cell": {"a": 4.086, "b": 31.148, "c": 8.186}, "sites": [["Ca", "8f", 0, 0.1939, 0.0054], ["Ca", "8f", 0, 0.4204, 0.5015], ["Pd", "4a", 0, 0, 0], ["Pd", "4c", 0, 0.1194, 0.25], ["Pd", "4c", 0, 0.4999, 0.25], ["Pd", "4c", 0, 0.7346, 0.25], ["Pd", "4c", 0, 0.8789, 0.25], ["P", "4c", 0, 0.0447, 0.25], ["P", "4c", 0, 0.2709, 0.25], ["P", "4c", 0, 0.3422, 0.25], ["P", "4c", 0, 0.6577, 0.25], ["P", "4c", 0, 0.9542, 0.25]], "relaxed_in": "r²SCAN", "starting_structure": "a calculated one from the Materials Project"}, "ground_state": {"method": "r²SCAN", "program": "dft", "energy_above_hull_meV_per_atom": 1, "magnetic_order": "none"}, "notes_on_the_results": {"notes": ["The values aren't for the structure given, but for the one to which it relaxes again in PBEsol, where its volume is 2.5% smaller.", "The anisotropic transition temperature is from equations that let the gap vary over the Fermi surface, and follow the density of states away from the Fermi level. At a quarter of that temperature, the middle 90% of the states at the Fermi level have gaps of 0.026 to 0.040 meV, a spread of 39% of their mean. With a transition under 1 K, that spread is unsure, and isn't among the values."]}, "run_times": {"this_property": ["PBEsol single point (28 atoms, 36 k-points): 23 s on 4 vCPUs (AMD EPYC).", "PBEsol single point (28 atoms, 288 k-points): 26 s on 16 vCPUs (AMD EPYC).", "PBEsol relaxation (28 atoms, 80 k-points, 5 steps): 22 s on 16 vCPUs (AMD EPYC).", "PBEsol DFPT electron–phonon coupling with its ground state, Boltzmann resistivity and Eliashberg equations (28 atoms, 162 k-points, 6-point q-mesh, 3,072-point fine k- and q-mesh): 2.8 h on 60 vCPUs (Intel Xeon).", "Together these used 166 vCPU-hours."]}}